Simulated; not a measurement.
{"formula": "AgAu5Zn2", "space_group": "Immm", "property": "relaxed structure and formation energy", "method": {"name": "r²SCAN", "program": "dft", "known_error": "On alloys and other crystals with few anions or none in our tests, it missed measured formation enthalpies by 0.05 eV per atom and volumes by 1.5% on average. Its competing phases and elements may have used any of our builds. Put on one zero, their energies agreed within 0.13 meV per atom in nine of ten, but about one magnetic run in fifty ended in another state."}, "notes": ["A learned potential took the relaxation's first steps, and DFT finished it. No distortion of lower symmetry was looked for, except any that an order of spins or orbitals brings, so the crystal may be unstable against one.", "The values with spin–orbit coupling rest on a further run, with no atom moved. All the others leave it out.", "The hull is built from a list of measured and predicted phases of these elements, in the same method. Most of those were relaxed by a learned potential and then loosely by DFT, which in a few left the potential's cell as it was.", "In our tests the cohesive energies of 22 transition metals missed by 0.4 eV per atom on average, and a compound carries its elements' errors in proportion.", "The states at the Fermi level are averaged over about 0.1 eV.", "A label such as Au1 counts that element's sites, in the structure's order.", "The formation energy is relative to fcc Ag, fcc Au and hcp Zn."], "structure": {"cell": {"a": 2.977, "b": 8.424, "c": 10.778}, "sites": [["Ag", "2a", 0, 0, 0], ["Au", "2d", 0.5, 0, 0.5], ["Au", "8l", 0, 0.2411, 0.3681], ["Zn", "4j", 0.5, 0, 0.2541]], "relaxed_in": "r²SCAN", "before_relaxation": {"source": "a calculated one from the Alexandria database", "space_group": "Immm", "cell": {"a": 3.035, "b": 8.588, "c": 10.756}, "sites": [["Ag", "2a", 0, 0, 0], ["Au", "2d", 0.5, 0, 0.5], ["Au", "8l", 0, 0.2378, 0.3676], ["Zn", "4j", 0.5, 0, 0.2501]]}}, "values": {"formation_energy_eV_per_atom": -0.106, "energy_above_hull_meV_per_atom": 50, "cohesive_energy_eV_per_atom": 2.97, "band_gap_eV": 0.0, "states_at_fermi_level_per_eV_per_atom": 0.28, "unenhanced_sommerfeld_coefficient_mJ_per_K2_per_mol_of_atoms": 0.65, "density_g_per_cm3": 15.03, "volume_Å3_per_atom": 16.9, "magnetic_order": "none", "formation_energy_with_spin_orbit_eV_per_atom": -0.112, "band_gap_with_spin_orbit_eV": 0.0, "states_at_fermi_level_with_spin_orbit_per_eV_per_atom": 0.28, "dimensions_of_bonding": 3, "is_polar": false, "nearest_neighbours_Å": {"Au–Zn": 2.55, "Ag–Ag": 2.98}, "neighbours": {"Ag": "2 Ag at 2.98 Å, 8 Au at 3.00 Å and 4 Zn at 3.12 Å", "Au1": "2 Zn at 2.65 Å and 10 Au (8 at 2.89 and 2 at 2.98 Å) [cuboctahedron]", "Au2": "3 Zn (1 at 2.55 and 2 at 2.80 Å), 7 Au at 2.84 to 2.98 Å and 2 Ag at 3.00 Å [anticuboctahedron]", "Zn": "7 Au (2 at 2.55, 1 at 2.65 and 4 at 2.80 Å), 2 Zn at 2.98 Å and 2 Ag at 3.12 Å"}, "lowest_mixture_of_other_formulas": [{"formula": "Au3Zn", "space_group": "Cmce", "share_of_atoms": 0.5, "formation_energy_eV_per_atom": -0.149, "structure_is_from": "the Materials Project"}, {"formula": "AgAu2Zn", "space_group": "P4/mmm", "share_of_atoms": 0.5, "formation_energy_eV_per_atom": -0.162, "structure_is_by_analogy": true}], "energy_above_that_mixture_meV_per_atom": 50}, "notes_on_the_results": {"notes": ["Another structure of this formula, one from Alexandria in space group Pbam, lies 19 meV per atom below the crystal. That structure has a formation energy of −0.125 eV per atom and 16.6 Å³ per atom, and is listed with 16 atoms in its primitive cell. On its own mesh of k-points, that structure's gap is zero in r²SCAN.", "No lower state came from starting with parallel spins."]}, "run_times": {"relaxation_and_ground_state": ["The learned potential PET-MAD, first guess at the structure, which DFT may not use (8 atoms): 12 s on 4 vCPUs (AMD EPYC).", "r²SCAN single point, 5 runs (8 atoms): from 8 s (81 k-points, spin-polarised) to 19 s (648 k-points) on 4 vCPUs (Intel Xeon), summing to 64 s.", "r²SCAN relaxation (8 atoms, 324 k-points, 8 steps): 10 s on 16 vCPUs (AMD EPYC).", "r²SCAN single point with band energies (8 atoms, 375 k-points, bands at 259 k-points): 11 s on 16 vCPUs (AMD EPYC).", "r²SCAN single point with density of states (8 atoms, 180 k-points, 1,440-point k-mesh for the density of states): 12 s on 16 vCPUs (Intel Xeon).", "r²SCAN+SOC single point with density of states (8 atoms, 180 k-points, 1,440-point k-mesh for the density of states): 32 s on 16 vCPUs (AMD EPYC).", "Together these used 22 vCPU-minutes."]}}